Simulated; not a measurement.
{"material": "amorphous Sc₂Ti₂O₇ on AlGaAs₂", "family": "amorphous insulators on silicon, germanium and other cubic channels", "design": {"channel": "AlGaAs2", "host": "Ti", "guest": "Sc", "share": 0.5, "nitrogen": 0}, "what": "band alignment of amorphous Sc₂Ti₂O₇ and AlGaAs₂(001), as the mean of 10 stacks", "method": "A stack is periodic, with two abrupt interfaces on AlGaAs₂(001), and has no native oxide, interlayer, hydrogen or fixed charge. Both of the channel's faces end in Al and Ga. The insulator has just enough extra anions to take the electrons of the faces' cut bonds. The channel is an unstrained, ordered cell of eight atoms, and not a random alloy. The insulator was melted and quenched between the faces by the learned potential PET-MAD, with every mass set to 25 u, under restraints that keep the channel whole, its back bonds free of anions, the anions apart and the film unpolarised. Then r²SCAN relaxed it for up to about eight steps at one k-point, with the channel's inner planes held, and lined up the two sides by the potentials at their atoms. The insulator's edges are medians over 6 cells of the glass alone, which PET-MAD quenched and r²SCAN relaxed. They are from PBE0 with 1/ε∞ of exact exchange, in one snapshot of PET-MAD's zero-point and 300 K vibrations. The channel's edges are HSE06's at r²SCAN's lattice, with the valence edge raised as spin–orbit coupling raises r²SCAN's. The code is our DFT code, but for the channel's lattice and spin–orbit shift and the glass's ε∞, which are VASP's. The optical permittivity is from r²SCAN in VASP.", "check_against_measurements": {"summary": "This method failed its check, against internal photoemission from one group on 12 channels and photoemission from seven groups on silicon. Between channels, a change in the insulator's conduction edge over the channel's valence edge was 0.68 eV off (root mean square), where 0.5 was allowed and predicting no change gives 0.70. A change of insulator was 0.69 eV off for electrons, against 0.64, and 0.87 for holes, against 0.92. Without silica, both were about twice as far off as predicting no change. Against internal photoemission, the conduction edges of insulators other than silica lay 0.5 eV too low on silicon, on average, and 0.5 eV too high on germanium. Barriers for holes were 0.7 eV too high on average, and Al₂O₃'s and HfO₂'s on silicon 0.9 to 2.3 eV too high. Nine of the alloy channels weren't compared, SiGe among them. The channel's gap, which the barrier for electrons subtracts, is unchecked, as are the density, the permittivity and the bonds.", "properties": {}}, "caveats": ["The potential feels no long-range field, and it sets where the ions near the interface end up, and so the interface's dipole. Melting eight pairs again in r²SCAN moved their mean barriers by up to 0.7 eV, and the standard errors leave that out.", "A stack has a gap if r²SCAN gives it over 0.3 eV at its one k-point. The others are averaged in, and the mean is unsound if they are the majority.", "By our own rule, a cell is partly crystallised if its cations' strongest Bragg peak is over half a perfect crystal's. Glassy ones have 0.15 to 0.4 of it, and some lie between.", "The hybrid's gaps of these glasses can miss those of real films by about 2 eV either way. Silica's is 9.9 eV against a measured 8.9 (Afanas'ev and Stesmans, 2000)."], "percent_of_stacks_with_a_gap": 100.0, "channel_gap_ev": 1.736, "values": {"electron_barrier_ev": 0.323, "hole_barrier_ev": 3.029, "insulator_gap_ev": 5.088, "density_g_cm3": 3.441, "optical_permittivity": 4.305}, "standard_errors_of_sampling": {"electron_barrier_ev": 0.144, "hole_barrier_ev": 0.109, "insulator_gap_ev": 0.106, "density_g_cm3": 0.066, "optical_permittivity": 0.08}, "standard_deviation_between_stacks_ev": 0.325, "with_the_glass_edges_from": {"r2scan": {"electron_barrier_ev": -0.381, "hole_barrier_ev": 2.218}, "hse06": {"electron_barrier_ev": 0.132, "hole_barrier_ev": 2.87}, "dielectric_dependent_pbe0_at_rest": {"electron_barrier_ev": 0.424, "hole_barrier_ev": 3.182}}, "partly_crystallised_but_counted_with_the_rest": {"stacks": "0 of 10", "cells_of_the_glass": "0 of 6"}, "definitions": "The barrier for holes is the channel's valence edge less the insulator's, and that for electrons is the insulator's conduction edge less the channel's. By our own rule, the glass's valence edge passes over one filled level for every 20 anions, which in oxides usually puts it 0.2 to 0.7 eV under the highest, and with nitrogen can put it further. Its conduction edge passes over up to as many empty levels that are spread over fewer than ten atoms.", "run_times": ["r²SCAN and HSE06 on the channel's crystal in our DFT code (8 atoms): 41 s on 16 vCPUs (AMD EPYC).", "melt, quench and vibrations of the glass with PET-MAD, 6 runs (110 atoms): 2,311 to 3,301 s each on 4 vCPUs (AMD EPYC).", "r²SCAN relaxation of the glass in our DFT code, 6 runs (110 atoms): 186 to 826 s each on 16 vCPUs (AMD EPYC, Intel Xeon).", "levels of the glass in our DFT code, once with HSE06 and twice with dielectric-dependent PBE0, 6 runs (110 atoms): 238 to 871 s each on 16 vCPUs (AMD EPYC, Intel Xeon).", "melt and quench of the insulator on the channel with PET-MAD, 10 runs (232 atoms): 546 to 1,466 s each on 16 vCPUs (AMD EPYC, Intel Xeon).", "r²SCAN relaxation of the stack in our DFT code, 10 runs (232 atoms): 196 to 830 s each on 16 vCPUs (AMD EPYC, Intel Xeon)."]}